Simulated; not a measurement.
{"formula": "PbTiO4", "space_group": "I4_1md", "property": "quasiparticle band gap", "method": {"name": "G₀W₀ from r²SCAN with the DFT code's correction for the incomplete basis, without phonons or spin–orbit coupling, but for the values that name the coupling", "program": "The DFT code, with the basis correction from", "known_error": "In our tests on 28 compounds of Ti, V or Cr, G₀W₀ from r²SCAN with the basis correction and the self-energy's diagonal alone missed 9 measured band gaps by 0.3 eV on average (by 6% in the median) and by 0.9 at worst, and was too wide in 7 and too narrow in 2. It lay from 0.27 eV below to 2.61 eV above the 19 measured optical gaps, which excitons can lower, and differed from them by 32% in the median. Spin–orbit coupling was included in 24 of those tests."}, "notes": ["For the gap with spin–orbit coupling, each band edge is moved as the coupling moves it in r²SCAN."], "values": {"band_gap_eV": 2.26, "gap_type": "direct", "valence_top_at": "Γ", "conduction_bottom_at": "Γ", "least_direct_gap_eV": 2.26, "numerical_error_eV": 0.25, "quasiparticle_weight_at_valence_top": 0.71, "quasiparticle_weight_at_conduction_bottom": 0.78, "gap_between_the_same_states_in_r²SCAN_eV": 1.52, "gap_between_the_same_states_with_bare_exchange_eV": 10.3, "band_gap_with_spin_orbit_eV": 2.29, "least_direct_gap_with_spin_orbit_eV": 2.29}, "structure": {"cell": {"a": 6.745, "c": 6.41}, "sites": [["Pb", "4a", 0, 0, 0], ["Ti", "4a", 0, 0, 0.4947], ["O", "8b", 0, 0.3021, 0.5214], ["O", "8b", 0, 0.3105, 0.9758]], "relaxed_in": "r²SCAN", "starting_structure": "a calculated one from the Alexandria database"}, "ground_state": {"method": "r²SCAN", "program": "dft", "energy_above_hull_meV_per_atom": 75, "band_gap_eV": 1.52, "band_gap_with_spin_orbit_eV": 1.54, "magnetic_order": "none"}, "notes_on_the_results": {"notes": ["On 64 k-points, with the screening and the empty bands cut off at 100 eV, G₀W₀'s gap is an unconverged 2.18 eV between the final edge states. Extrapolating the mesh, from 32 and 64 points, changes that by −0.01 eV. The DFT code's own correction for the incomplete basis, taken from two further runs on that finer mesh, one without it and one with it and with the program's own choice of bands and screening cutoff, changes it by +0.09 eV. The numerical error is about ±0.25 eV, mostly from the basis. The basis's share of that error isn't measured for this crystal, but is taken as 40% of the correction, and at least 0.25 eV.", "The compact d levels of Ti converge very slowly with the basis in GW, so where they form a band edge, the gap rests on the DFT code's correction for that basis, and may be off by a few tenths of an eV. Its accuracy isn't established for Ti, where the error may be larger.", "As is usual, this G₀W₀ takes only the self-energy's diagonal, and linearises the quasiparticle equation. The weights Z are from the runs without the basis correction.", "The DFT code gives the quasiparticle levels and their correction for the basis, and our own scripts extrapolate them in k-points and interpolate them onto a denser mesh of k-points."]}, "run_times": {"this_property": ["G₀W₀@r²SCAN quasiparticle energies with their ground state, 2 runs (12 atoms, 381 bands, 100 eV screening cutoff): 25 s (32 k-points) and 40 s (4×4×4 k-mesh) on 4 vCPUs (AMD EPYC).", "r²SCAN single point with band energies (12 atoms, 4×4×4 k-mesh, bands at 10 k-points): 8 s on 4 vCPUs (Intel Xeon Platinum 8488C).", "G₀W₀@r²SCAN quasiparticle energies without the basis correction, with their ground state (12 atoms, 4×4×4 k-mesh, 381 bands, 100 eV screening cutoff): 88 s on 4 vCPUs (Intel Xeon).", "G₀W₀@r²SCAN quasiparticle energies with the basis correction, with their ground state (12 atoms, 4×4×4 k-mesh, 254 bands, 100 eV screening cutoff): 92 s on 4 vCPUs (Intel Xeon).", "r²SCAN+SOC single point with band energies (12 atoms, 4×4×4 k-mesh, with a search for the band edges over many further k-points): 7 s on 16 vCPUs (AMD EPYC).", "Together these used 19 vCPU-minutes."]}}